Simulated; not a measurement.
{"formula": "BiCrNbO6", "space_group": "Cmm2", "property": "effective masses", "method": {"name": "r²SCAN+U without spin–orbit coupling or phonons, as the bare bands' conductivity masses, averaged over each edge's carriers at 300 K", "program": "The DFT code and BoltzTraP2 26.3.1", "known_error": "We have no test on magnets, whose masses depend strongly on the functional and the U."}, "notes": ["A carrier's mass is the harmonic mean over directions.", "The distance to the next band is the least at one k-point, among the states within 0.1 eV of the edge.", "A density-of-states mass is that of one band with both spins which would hold as many carriers.", "Spin–orbit coupling on its heavy atoms can change the masses markedly.", "The moments are held in their order, which a real crystal may have lost at 300 K. Another order, even of nearly the same energy, can halve or double a heavy mass.", "These masses can depend strongly on the U, and with the same U two codes differed by a quarter in one of our tests. Real carriers in such a crystal may hop as small polarons, which are left out.", "Coordinates of k are in the reciprocal axes of the conventional cell.", "The remaining notes are on the crystal's structure and ground state.", "In our tests on oxides, the gap in r²SCAN with a U missed measured ones by 0.5 eV on average, and was about as often too wide as too narrow.", "r²SCAN+U can choose the wrong magnetic order, or give one to a crystal that really has none."], "caution": "Some of these results are doubtful; see the notes after them.", "structure": {"cell": {"a": 6.701, "b": 6.844, "c": 9.562}, "sites": [["Bi", "2a", 0, 0, 0], ["Bi", "2b", 0, 0.5, 0.4867], ["Cr", "2a", 0, 0, 0.3298], ["Cr", "2b", 0, 0.5, 0.8172], ["Nb", "2a", 0, 0, 0.6621], ["Nb", "2b", 0, 0.5, 0.1525], ["O", "4d", 0.1841, 0, 0.4907], ["O", "4d", 0.2074, 0, 0.7953], ["O", "4d", 0.2098, 0, 0.1827], ["O", "4e", 0, 0.2958, 0.3191], ["O", "4e", 0, 0.3027, 0.6607], ["O", "4e", 0, 0.328, 0.9906]], "relaxed_in": "r²SCAN+U (U = 1 eV on Cr)", "starting_structure": "a calculated one from the Alexandria database"}, "values": {"electron_mass_mₑ": 0.91, "electron_masses_by_direction_mₑ": {"along a": 0.79, "along b": 0.82, "along c": 1.2}, "electron_density_of_states_mass_mₑ": 0.63, "effective_density_of_conduction_states_at_300_K_per_cm3": 1.2e+19, "conduction_bottom_at": "zone-boundary point k = (0, 1, 0)", "distance_to_the_next_conduction_band_of_its_spin_eV": 1.79, "distance_to_the_conduction_bottom_of_the_other_spin_eV": 0.04, "hole_mass_mₑ": 1.5, "hole_masses_by_direction_mₑ": {"along b": 0.69, "along c": 2.3, "along a": 7.6}, "hole_density_of_states_mass_mₑ": 2.1, "effective_density_of_valence_states_at_300_K_per_cm3": 7.6e+19, "valence_top_at": "zone-boundary point k = (0.5, 0.5, 0.5)", "distance_to_the_next_valence_band_of_its_spin_eV": 0.42, "distance_to_the_valence_top_of_the_other_spin_eV": 0.27}, "ground_state": {"method": "r²SCAN+U", "program": "dft", "energy_above_hull_meV_per_atom": 120, "magnetic_order": "ferrimagnetic"}, "notes_on_the_results": {"notes": ["The gap of these bands, 0.27 eV, is well under HSE06's, 0.94, but HSE06 can overstate the gaps of such compounds, so either may be the nearer.", "The real crystal may be a metal, without these band edges.", "The remaining notes are on the crystal's structure and ground state.", "The crystal's relaxation began in space group P4_2nm with 18 atoms in the primitive cell, and didn't keep that symmetry.", "Its opposed Cr moments are equal, as in an antiferromagnet, and it counts as ferrimagnetic only because no symmetry relates their sites.", "Against the structure on which the magnetic orders were first compared, the lowest one's relaxation strains the crystal by up to 1.1% and shifts atoms by up to 0.15 Å."]}, "run_times": {"this_property": ["r²SCAN+U single point with band energies, 5 runs (18 atoms, 192 k-points, spin-polarised): from 28 s (bands at 50 k-points) to 79 s (bands at 320 k-points) on 16 vCPUs (AMD EPYC), summing to 5.2 min.", "BoltzTraP2, band interpolation and Boltzmann transport (18 atoms, 5 bands, 505 irreducible k-points): 7 s on 4 vCPUs (AMD EPYC).", "Together these used 83 vCPU-minutes."]}}